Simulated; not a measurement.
{"formula": "MgIrB4", "space_group": "Pbam", "property": "electric field gradients and quadrupole couplings", "method": {"name": "r²SCAN", "program": "dft", "known_error": "These runs use's own PAW data, which differ from the ground state's."}, "notes": ["The gradients are for atoms at rest. Vzz is the tensor's principal value of largest size. A coupling is the size of eQVzz/h, for the isotope's tabulated quadrupole moment Q (Stone, IAEA, INDC(NDS)-0833, 2021). A site's number counts its element's sites in the structure's order.", "Spin–orbit coupling is left out, which can move the gradients at and beside Ir. In our tests it moved some heavy elements' by next to nothing, and Bi's in Bi₂Se₃ by over half."], "caution": "Some of these results are doubtful; see the notes after them.", "values": {"sites": {"Mg": {"Vzz_1e21_V_per_m2": 0.41, "asymmetry": 0.88, "isotope": "25Mg", "quadrupole_coupling_size_MHz": 1.97, "highest_NQR_line_MHz": 0.53}, "Ir": {"Vzz_1e21_V_per_m2": 8.46, "asymmetry": 0.35, "Vzz_axis": "along c", "isotope": "191Ir", "quadrupole_coupling_size_MHz": 167, "highest_NQR_line_MHz": 85.1}, "B1": {"Vzz_1e21_V_per_m2": -1.36, "asymmetry": 0.57, "isotope": "11B", "quadrupole_coupling_size_MHz": 1.34, "highest_NQR_line_MHz": 0.704}, "B2": {"Vzz_1e21_V_per_m2": 1.47, "asymmetry": 0.21, "isotope": "11B", "quadrupole_coupling_size_MHz": 1.44, "highest_NQR_line_MHz": 0.727}, "B3": {"Vzz_1e21_V_per_m2": -1.4, "asymmetry": 0.67, "isotope": "11B", "quadrupole_coupling_size_MHz": 1.37, "highest_NQR_line_MHz": 0.736}, "B4": {"Vzz_1e21_V_per_m2": -1.27, "asymmetry": 0.3, "isotope": "11B", "quadrupole_coupling_size_MHz": 1.25, "highest_NQR_line_MHz": 0.632}}}, "structure": {"cell": {"a": 5.869, "b": 11.279, "c": 3.438}, "sites": [["Mg", "4g", 0.1285, 0.1505, 0], ["Ir", "4g", 0.1506, 0.4031, 0], ["B", "4h", 0.0202, 0.6943, 0.5], ["B", "4h", 0.1143, 0.5497, 0.5], ["B", "4h", 0.1335, 0.9729, 0.5], ["B", "4h", 0.1994, 0.8134, 0.5]], "relaxed_in": "r²SCAN", "starting_structure": "a calculated one from the Alexandria database"}, "ground_state": {"method": "r²SCAN", "program": "dft", "energy_above_hull_meV_per_atom": 58, "magnetic_order": "none"}, "notes_on_the_results": {"notes": ["By Löwdin's projections in the DFT code, Ir's d orbitals hold 7.76 electrons, and dxy + dx²−y² − (dxz + dyz)/2 − dz² is +0.35, with z along the axis of Vzz. These counts move charge from anions to cations, so they compare only between sites with like neighbours, and to about 0.03 electron. A positive imbalance makes Vzz more positive, but uneven p orbitals, which aren't counted, often outweigh it.", "The gradient at Ir is less sure than the known error says.", "At Mg, B1, B2, B3 and B4, a coarser mesh of k-points may change the gradient by up to a quarter, or by 0.04 × 10²¹ V/m² where it is small.", "Where the asymmetry is near 1, Vzz's sign and axis say little."]}, "run_times": {"this_property": ["r²SCAN single point with electric field gradients (24 atoms, 832 k-points): 67 s on 4 vCPUs (Intel Xeon).", "r²SCAN single point with electric field gradients on a coarser k-mesh as a check (24 atoms, 360 k-points): 44 s on 4 vCPUs (Intel Xeon).", "r²SCAN single point (24 atoms, 360 k-points): 12 s on 16 vCPUs (AMD EPYC).", "Together these used 11 vCPU-minutes."]}}